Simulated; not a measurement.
{"material": "amorphous C₈₆B₈H₆ at 3.199 g/cm³", "nominal_atomic_percent": {"B": 8.0, "C": 86.0, "H": 6.0}, "how_its_cells_were_made": "Learned potentials (NEPs) cooled 6 melts of about 102 atoms (starting temperature 4000 K) at 8.8 to 140 K/ps, at the stated density. Of several coolings of each, the amorphous one of lowest energy was annealed by the learned potential PET-MAD. The amorphous ones were 6 from NEP89. VASP, in r²SCAN+rVV10 without spin, then relaxed each glass's atoms at 0 K. Springs hindered gas molecules from forming while it was hot. The density is an input. So fast a quench leaves far more dangling bonds than a real film has, and the composition may really crystallise or unmix.", "cells": 6, "density": {"method": "It's an input.", "g_per_cm3": 3.2}, "pressure": {"method": "The static pressure at that density, in r²SCAN+rVV10 by our DFT code.", "known_error": "It was within 1.5 GPa of VASP's in 19 films. It depends on the quench, and isn't a prediction of a deposited film's stress.", "caution": "Some of these results are doubtful; see the notes after them.", "gpa": 21.7, "notes_on_the_results": {"caution": ["At this density the quenched network is strongly compressed, so the values below aren't those of a film that is free of stress."]}}, "thermal_conductivity": {"method": "Calculated by the harmonic theory of Allen and Feldman, in r²SCAN+rVV10 without spin, by our plane-wave PAW DFT code. That relaxed each cell's atoms again at its volume, to 0.003 eV/Å, and found its force constants by perturbation theory, at 500 eV and the k-point (¼, ¼, ¼). They were interpolated to 4×4×4 wavevectors, with the long-ranged forces of the Born charges. Those forces are left out in cells 1, 4 and 6, and the levels there are smeared by 0.05 eV. A mode's diffusivity sums its couplings to the others by the heat flux, and we gave that sum's delta function a Gaussian's standard deviation of 3 to 3.2 meV, which is four spacings of the lower half of the modes. The modes have Bose–Einstein statistics, and the structure is frozen at every temperature. Anharmonicity, the long free paths of sound waves, any electrons' heat and a film's interfaces are left out.", "known_error": "It failed its check, and can read far too low. For 17 films of silicon nitride, silicon and carbon at room temperature, it gave a median 0.7 of the measured value, and 0.4 to 1.0 for eight in ten. It told them apart no better than one constant does. Hydrogenated silicon came out at a third of the measured value, and a bulk diamond-like carbon at under a tenth. Three carbon films read 0.8 to 1.5 at room temperature, and 0.4 to 0.9 at 100 K.", "numerical_tests": "In tests on ten networks' cells, more k-points moved the value at 300 K by 1% or less, and the Born charges' forces by up to 3%. Twice the atoms raised silicon's by 11%. VASP's force constants, with our own sum, agreed within about 1% in one cell.", "cautions": ["Some of these results are doubtful; see the notes after them."], "at_300_k_w_per_m_k": 2.3, "its_standard_error_over_the_cells": 0.05, "by_cell_at_300_k_w_per_m_k": {"1": 2.28, "2": 2.3, "3": 2.19, "4": 2.29, "5": 2.52, "6": 2.21}, "thermal_diffusivity_at_300_k_mm2_per_s": 1.12, "by_temperature_w_per_m_k": {"100 K": 0.434, "150 K": 0.892, "200 K": 1.39, "250 K": 1.87, "300 K": 2.3, "400 K": 2.96, "500 K": 3.4, "600 K": 3.7}, "notes_on_the_results": {"cautions": ["In every cell, halving or doubling the Gaussian changes the value at 300 K by 14 to 17%.", "In every cell, halving or doubling the Gaussian changes the value at 100 K by 45 to 53%.", "Cell 4: Its response to a field was very uneven, or off by over 10% by the program's estimate, so it was run again without the field.", "Cell 6: Its response to a field was very uneven, or off by over 10% by the program's estimate, so it was run again without the field."]}}, "minimum_thermal_conductivity": {"method": "Cahill and Pohl's formula, for comparison, with the speeds of sound from Voigt's averages of VASP's r²SCAN+rVV10 elastic constants. For those a learned potential proposed how the ions follow a strain.", "known_error": "For 17 films, the value at 300 K was a median 0.75 of the measured one, and 0.55 to 1.5 for eight in ten. It told them apart no better than one constant does.", "longitudinal_and_transverse_speeds_km_per_s": [16.1, 10.1], "at_300_k_w_per_m_k": 1.8, "at_high_temperature_w_per_m_k": 6.2}, "thermodynamics": {"method": "Our harmonic sums over the same r²SCAN+rVV10 modes of our DFT code, at constant volume.", "known_error": "They weren't checked against measurements. They leave out anharmonicity, expansion, the glass transition and the configurational entropy.", "heat_capacity_j_per_g_k": {"100 K": 0.0508, "150 K": 0.153, "200 K": 0.298, "250 K": 0.468, "300 K": 0.645, "400 K": 0.974, "500 K": 1.24, "600 K": 1.44}, "vibrational_entropy_at_300_k_j_per_k_and_mole_of_atoms": 3.41, "zero_point_energy_mev_per_atom": 182.0}, "vibrations": {"method": "Our sums over the same harmonic r²SCAN+rVV10 modes and Allen–Feldman diffusivities of our DFT code, with the cells pooled. A participation ratio is 1 where all atoms share a mode's energy equally.", "known_error": "They weren't checked against measurements. In four cells of various glasses, VASP's wavenumbers agreed within about 5 cm⁻¹ (root mean square). So small a cell describes the lowest band poorly, and overstates a localised mode's participation ratio.", "columns": ["per cent of the modes", "their mean diffusivity in mm²/s", "per cent of the conductivity at 300 K", "their mean participation ratio at Γ", "per cent of the infrared intensity at Γ, by the Born charges of cells 2, 3 and 5"], "by_wavenumber_per_cm": {"0 to 200": [0.6, 5.697, 10.9, 0.07, 0.4], "200 to 400": [5.4, 1.97, 27.2, 0.39, 4.8], "400 to 600": [12.9, 1.116, 27.9, 0.47, 9.1], "600 to 800": [16.8, 0.941, 20.7, 0.53, 12.3], "800 to 1000": [16.8, 0.703, 9.6, 0.48, 9.4], "1000 to 1200": [19.8, 0.33, 3.0, 0.41, 11.6], "1200 to 1400": [18.2, 0.127, 0.6, 0.28, 15.4], "1400 to 1600": [6.2, 0.029, 0.0, 0.07, 15.5], "1600 to 1800": [1.2, 0.005, 0.0, 0.03, 2.4], "1800 to 2000": [0.1, 0.0, 0.0, 0.02, 0.0], "2400 to 2600": [0.1, 0.013, 0.0, 0.01, 6.7], "2600 to 2800": [0.1, 0.003, 0.0, 0.01, 5.0], "2800 to 3000": [0.5, 0.005, 0.0, 0.01, 6.8], "3000 to 3200": [1.0, 0.001, 0.0, 0.01, 0.5], "3200 to 3400": [0.3, 0.0, 0.0, 0.01, 0.1], "3400 to 3600": [0.1, 0.0, 0.0, 0.01, 0.0]}}, "dielectric_response": {"method": "Perturbation theory in r²SCAN+rVV10 by our DFT code, on a shifted 2×2×2 mesh, with the ions' part from the harmonic modes at Γ. One soft mode can dominate that part in a cell, so these are medians over cells 2, 3 and 5.", "known_error": "These weren't checked against measurements, and defect levels in a quenched cell's gap can inflate them. In 16 cells the electronic constant was a median 7% above that of a method in VASP, and the static one 11%.", "electronic_dielectric_constant": 7.96, "static_dielectric_constant": 9.01, "mean_born_charges_e": {"B": 1.02, "C": -0.1, "H": 0.03}}, "run_times": ["r²SCAN+rVV10 relaxation, perturbation theory and Allen–Feldman sums in our DFT code, 3 runs (101 to 103 atoms): 250 to 278 s each on 16 vCPUs (AMD EPYC).", "r²SCAN+rVV10 relaxation, perturbation theory with a field and Allen–Feldman sums in our DFT code, 5 runs (101 to 107 atoms): 312 to 426 s each on 16 vCPUs (AMD EPYC)."]}